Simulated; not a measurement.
{"formula": "Cs2KPuO5", "space_group": "Immm", "property": "altermagnetism and spin splitting", "method": {"name": "r²SCAN+U (U = 1 eV on Pu)", "program": "dft", "known_error": "Its classing of a given order agreed with a second analysis for all 137 antiferromagnets in our tests, so it is as sure as the calculated order and structure."}, "notes": ["These values belong to the calculated collinear order, which may well not be the real one, and another order would have others.", "The values leave out spin–orbit coupling.", "The remaining notes are on the crystal's structure and ground state.", "The moments on plutonium are the spins alone, without the orbital moment, which opposes the spin and is usually as large or larger. The real moments on plutonium, and their order, may be quite different, or they may vanish.", "With spin–orbit coupling a gap in r²SCAN+U is usually too narrow, so it needn't be nearer the real one than the gap without.", "r²SCAN+U can choose the wrong magnetic order, or give one to a crystal that really has none."], "structure": {"cell": {"a": 4.331, "b": 6.287, "c": 13.75}, "sites": [["Cs", "4i", 0, 0, 0.2768], ["K", "2b", 0, 0.5, 0.5], ["Pu", "2d", 0.5, 0, 0.5], ["O", "2c", 0.5, 0.5, 0], ["O", "8l", 0, 0.2833, 0.0998]], "relaxed_in": "r²SCAN+U (U = 1 eV on Pu)", "starting_structure": "a calculated one from the Alexandria database"}, "values": {"is_altermagnet": false, "largest_spin_moment_within_a_sphere_μB": 1.15}, "ground_state": {"method": "r²SCAN+U", "program": "dft", "energy_above_hull_meV_per_atom": 22, "magnetic_order": "antiferromagnetic"}, "notes_on_the_results": {"notes": ["In the calculated order, spins are opposed in all of the Pu–Pu pairs at 4.33 Å. The real crystal's pattern can be another.", "It isn't an altermagnet, since a translation takes one spin's atoms to the other's, which makes the two spins' bands the same at every k-point. None of the orders that were searched is one."]}}